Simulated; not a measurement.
{"formula": "Ba2Fe2O5", "space_group": "C2/c", "property": "magnetocrystalline anisotropy and orbital moments", "method": {"name": "r²SCAN with spin–orbit coupling, in the projected form, by second variation, without the spins' canting", "program": "dft", "known_error": "On insulators with first-row d³ or high-spin d⁵ ions in our tests, it missed the measured anisotropy by up to 0.35 meV per magnetic atom. On eight of those in the DFT code, second variation missed by up to 0.13 meV, which was half of that crystal's measured value, and gave the wrong sign for one with a tiny anisotropy. r²SCAN has no unique form for spins that can tilt. On 60 random magnets with small cells, in the DFT code but with older PAW data and coarser k-meshes, the spin–orbit part in its multicollinear form, which we trust less, differed from the projected form's by a median of 21%, and had the other sign for 6."}, "notes": ["The anisotropy is for 0 K, and includes the dipolar energy. We haven't tested the orbital moments against measurements.", "An element's sites are numbered as they come in the structure.", "The remaining notes are on the crystal's structure and ground state.", "In our tests on oxides, the gap in r²SCAN with a U missed measured ones by 0.5 eV on average, and was about as often too wide as too narrow.", "r²SCAN+U can choose the wrong magnetic order, or give one to a crystal that really has none."], "caution": "Some of these results are doubtful; see the notes after them.", "structure": {"cell": {"a": 8.567, "b": 8.28, "c": 8.239, "beta": 91.08}, "sites": [["Ba", "8f", 0.2357, 0.4654, 0.7002], ["Fe", "8f", 0.0294, 0.2233, 0.975], ["O", "4a", 0, 0, 0], ["O", "4c", 0.25, 0.25, 0], ["O", "4e", 0, 0.7414, 0.25], ["O", "8f", 0.106, 0.347, 0.4147]], "relaxed_in": "r²SCAN+U (U = 2.5 eV on Fe)", "starting_structure": "a calculated one from the Open Quantum Materials Database"}, "values": {"anisotropy_constant_MJ_per_m3": 0.07, "anisotropy_energy_meV_per_magnetic_atom": 0.032, "easy_axis": "[0.54 0 1]", "hard_axis": "b", "direction_is_clear_of_the_known_error": false, "orbital_moments_μB": {"spins along [0.54 0 1]": {"Fe": 0.016, "O4": 0.003}, "spins along [1 0 −0.57]": {"Fe": 0.016, "O4": 0.0}}}, "ground_state": {"method": "r²SCAN+U", "program": "dft", "energy_above_hull_meV_per_atom": 21, "magnetic_order": "antiferromagnetic"}, "notes_on_the_results": {"notes": ["In the calculated order, spins are opposed in all of the Fe–Fe pairs at 3.73 Å and in all at 3.76 Å. The real crystal's pattern can be another.", "Spin–orbit coupling is added to the collinear state by second variation. In r²SCAN the spin moments within atomic spheres are Fe ±3.43, O4 ±0.27 μB. This calculation leaves out the U, so its moments and gap differ from the ground state's. Without spin–orbit coupling, and on a rough k-mesh, the gap is about 2.5 eV.", "The easiest direction comes out as [0.54 0 1]. Spins along [1 0 −0.57] cost 0.0319 meV per magnetic atom more, and along b, the hardest, 0.0366. The barrier between the first two is K = 0.070 MJ/m³. K is less than semilocal functionals usually miss by in an insulator, so which direction is easier isn't settled.", "In meV per magnetic atom, the energy along [1 0 −0.57] less that along [0.54 0 1] is made of +0.057 from spin–orbit coupling in second variation and −0.025 from the dipolar fields between the atoms (without a sample's shape). Half the change in each element's spin–orbit energy is Ba −0.013, Fe +0.045, O +0.023. That splits what two elements cause together equally between them, and would add up to the first part if second order were exact.", "Orbital moments are means over a site's atoms, projected on orthogonalised (Löwdin) atomic orbitals, in second variation, and positive where parallel to the atom's spin.", "The dipolar part is summed over the spin density of the run without spin–orbit coupling. It leaves out each atom's field on itself, taking an atom to be all the points that lie nearest to it. With touching spheres as the atoms, it would be −0.014 meV per magnetic atom, in place of −0.025.", "In its projected form, r²SCAN sees the spin density only along the direction that is being tested, so a tilt of the spins away from that direction has no exchange field. Symmetry lets the spins cant when they lie along some of these directions. The projected form leaves out the energy of that canting, which can exceed the whole anisotropy, and reverse its sign. Second variation in the multicollinear form, which includes canting but can also give an ion a false anisotropy, above all one of spin ½, would make the whole energy along [1 0 −0.57] less that along [0.54 0 1] +0.0313 meV per magnetic atom, in place of +0.0319.", "The finest k-mesh has 256 points, with a smearing of 0.05 eV. The directions are compared by their free energies at that smearing. The PAW data and the cutoff, of 594 eV, are the defaults of the DFT code.", "The remaining notes are on the crystal's structure and ground state.", "The crystal lies 21 meV per atom above another structure of this formula, one from the Materials Project in space group P2_1/c."]}, "run_times": {"this_property": ["r²SCAN single point (18 atoms, 32 k-points, spin-polarised): 35 s on 4 vCPUs (Intel Xeon).", "NumPy and SciPy, dipolar sum over the spin density: 16 s on 4 vCPUs (Intel Xeon).", "r²SCAN single point with force-theorem magnetic anisotropy, continued from the converged state, 3 runs (18 atoms, 32 k-points, spin-polarised): from 79 s to 6.7 min (256-point k-mesh for the non-self-consistent bands) on 4 vCPUs (Intel Xeon), summing to 13 min.", "Together these used 56 vCPU-minutes."]}}